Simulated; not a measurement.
{"step": "SiH2OH* → SiHOH* + H*", "face": "CsCl-type RuSi(110)", "about": "Part of a network of reactions for the thermal atomic layer deposition of RuSi on itself. The slab was cut from the crystal at rev-vdW-DF2's lattice (a = 2.931 Å), and is 6.3 Å thick, with its lowest 50% of atoms held and Ru and Si outermost. In rev-vdW-DF2 it had the lowest surface energy of 8 endings of 5 low-index faces that aren't polar, each in its smallest cell, at chemical potentials midway between those of the film's equilibria with its two neighbouring solids. In rev-vdW-DF2's tests of this slab with Cl, CO and an adatom, a finer k-mesh than the energies' moved an energy of adsorption by up to 0.03 eV (1.5%), a wider cell (where the site was the same) by 0.02 eV (1.1%), and more held layers by 0.04 eV (2.2%), where the percentages are of those energies' mean size. The film is taken to be this form of the crystal, though it may grow in another, or be amorphous.", "method": "Plane-wave PAW DFT in our DFT code. rev-vdW-DF2 made the structures and vibrations, from starts that learned potentials proposed, and r²SCAN+rVV10, optB88-vdW and RPBE are single points on those structures. optB88-vdW is close kin to rev-vdW-DF2, so their agreement shows little, and RPBE has no dispersion, so it binds large fragments too weakly. A star marks what is adsorbed. Each fragment is alone in its cell on a clean face, where a film that grows is crowded and rough. Energies are electronic, with no zero-point energy unless they say so. The slab is Ru32Si32, with its lowest 32 atoms held, in a cell of 0.97 nm² by 22.5 Å, with a dipole correction. Its k-mesh is 2×2 shifted for structures and 3×3 for energies, which are extrapolated from a Gaussian smearing of 0.2 eV. Each energy had a search for lower electronic states. rev-vdW-DF2's also tested for a magnet, and the other methods have spin only where it found one. Wavenumbers are with the slab held still, so by the reduced mass the stretch of a bond to one of its atoms is too low, by up to about half where that atom is much the lighter. Reactants and products are each at their lowest found, and apart, from runs that aren't among those timed here. Atoms count as bonded within 1.22 times the sum of their covalent radii plus 0.1 Å, and hollows of different stacking aren't told apart.", "search": "The learned potential PET-MAD began 18 scans and 40 guesses with the bonds half made, and refined the lowest, which it also tried at 24 other places. Another learned potential climbed from 32 copies of the lowest tops. DFT tried 3 of the lowest paths, and a lower one may exist. Moves between sites and conformers are taken to be faster than the step. One calculator jumped between all these structures, which is the likely cause of any warning on its trajectory's energy.", "known_errors": ["Against 15 barriers of small molecules on Ru, Rh, Ir and NiAl, derived from measurements (three are those of functionals that match molecular beams, one of them RPBE), the mean absolute error was 0.41 eV (46% of the mean size) in rev-vdW-DF2, 0.50 (55%) in r²SCAN+rVV10, 0.35 (39%) in optB88-vdW and 0.16 (18%) in RPBE. On average rev-vdW-DF2 put the 7 from the gas 0.56 eV (77%) too low, the 5 splittings on the surface 0.29 eV (31%) too low and the 3 recombinations 0.28 eV (22%) too high. In rev-vdW-DF2, 29 differences between them of over 0.2 eV (0.87 on average) were 58% off, and 86% had the right sign. So rev-vdW-DF2 missed our pass mark (0.2 eV and 25%, with differences under 50% off and 85% right in sign). RPBE met it. Trends between faces are barely tested. No measured case had a halogen, a precursor or a large ligand, or was on Mo or a silicide.", "A random 162 steps were searched again on PET-MAD alone, about three times as hard and from another seed. In rev-vdW-DF2 its top was over 0.1 eV lower (about 14% of a typical barrier) in 24, and that much higher in 11. Only 10 of the lower ones were converged saddles that lead to the products, and those were at most 0.5 eV lower.", "As a test of the program alone, VASP made r²SCAN+rVV10 single points on the same structures for 1099 steps of smaller fragments without spin. Its barriers differed from our DFT code's by a mean 0.004 eV (0.6% of their mean size), and by at most 0.03."], "outcome": "The top is a saddle that was converged on DFT's forces, with a negative curvature along its mode. DFT relaxations from its two sides gave the structures before and after it. Those could stop at 0.05 eV/Å, so either may be a shelf and no true minimum.", "top_above_the_reactants_eV": {"rev-vdW-DF2": 0.51, "r²SCAN+rVV10": 0.61, "optB88-vdW": 0.53, "RPBE": 0.56, "range": "0.10 eV, 18% of their mean size (0.10 eV without RPBE)"}, "reaction_energy_eV": {"rev-vdW-DF2": 0.21, "r²SCAN+rVV10": 0.17, "optB88-vdW": 0.32, "RPBE": 0.27, "range": "0.15 eV, 62% of their mean size (0.15 eV without RPBE)", "signs": "agree"}, "rates": {"about": "By transition-state theory, at kT/h over the highest in free energy of the top and the two sides, with no tunnelling, diffusion or count of equivalent paths. Where two fragments meet, a constant is per site, and is to be multiplied by both coverages. The adsorbate's atoms vibrate harmonically on a rigid slab, with imaginary modes and those under 50 cm⁻¹ raised to that, which understates the entropy of what is loosely bound.", "°C": [200, 300, 400], "forward": {"rev-vdW-DF2_zero_point_change_to_the_top_eV": -0.09, "rev-vdW-DF2_prefactor_over_the_top_at_300_°C_per_s": "2.3e+13", "log10_rate_constant_per_s": {"rev-vdW-DF2": [8.8, 9.7, 10.3], "r²SCAN+rVV10": [7.7, 8.8, 9.5], "optB88-vdW": [8.5, 9.4, 10.1], "RPBE": [8.2, 9.2, 9.9], "range": [1.1, 0.9, 0.8], "range_without_RPBE": [1.1, 0.9, 0.8]}}, "backward": {"rev-vdW-DF2_zero_point_change_to_the_top_eV": -0.02, "rev-vdW-DF2_prefactor_over_the_top_at_300_°C_per_s": "1.0e+13", "log10_rate_constant_per_s": {"rev-vdW-DF2": [10.0, 10.6, 11.0], "r²SCAN+rVV10": [8.6, 9.4, 9.9], "optB88-vdW": [10.8, 11.2, 11.5], "RPBE": [10.1, 10.6, 11.0], "range": [2.2, 1.8, 1.6], "range_without_RPBE": [2.2, 1.8, 1.6]}}}, "in_rev-vdW-DF2": {"apart": {"SiH2OH*": "Si to 2 Ru; H to 1 Ru", "H*": "H to 1 Ru", "SiHOH*": "Si to 2 Ru and 1 Si; H to 1 Ru"}, "along_the_path": {"before": {"eV_against_the_top_on_the_structures_mesh": -0.48, "parting_Si3–H4_Å": 1.78, "bonded": "Si to 2 Ru; H to 1 Ru"}, "top": {"eV_against_the_top_on_the_structures_mesh": 0.0, "parting_Si3–H4_Å": 3.53, "bonded": "Si to 2 Ru and 1 Si; H to 1 Ru"}, "after": {"eV_against_the_top_on_the_structures_mesh": -0.2, "parting_Si3–H4_Å": 4.52, "bonded": "Si to 2 Ru and 1 Si; H to 1 Ru"}}, "at_the_top": {"bonds_to_the_slab_Å": {"Si3–Ru(s)": [2.41, 2.52], "Si3–Si(s)": [2.9], "H4–Ru(s)": [1.7]}, "own_bonds_Å": {"O1–H2": 0.97, "O1–Si3": 1.66, "Si3–H5": 1.5}, "bader_charge_e": 0.2, "bader_charges_e": {"O1": -1.36, "H2": 0.56, "Si3": 1.78, "H4": -0.15, "H5": -0.63}, "work_function_eV": {"clean": 5.14, "with_it": 5.35}, "d_band_centre_of_the_bonded_atoms_when_clean_eV": -1.33, "largest_move_of_a_slab_atom_Å": 0.13, "wavenumbers_cm-1": "459i 67 86 159 198 219 301 343 560 789 829 910 1564 2107 3653", "structure_Å": "O1 0.00 0.00 3.07; H2 0.77 -0.50 2.75; Si3 -0.93 0.78 1.94; H4 -3.01 -2.00 1.27; H5 -1.94 1.41 2.85; Si(s) -2.74 1.83 -0.08; Ru(s) -0.13 1.83 -0.08; Ru(s) -1.82 -0.53 -0.03; Ru(s) -3.46 -2.88 -0.11"}}, "run_times": ["a search for a fragment's poses with the learned potential PET-MAD (69 atoms): 219 s on 16 vCPUs (Intel Xeon).", "a search for a step's saddles with the learned potential PET-MAD (69 atoms): 1,148 s on 16 vCPUs (AMD EPYC).", "rev-vdW-DF2 search for a saddle and its ends in our DFT code, with the learned potential PET-MAD choosing the steps (69 atoms): 584 s on 16 vCPUs (AMD EPYC).", "rev-vdW-DF2 relaxation of a slab in our DFT code (64 atoms): 22 s on 16 vCPUs (AMD EPYC).", "rev-vdW-DF2 single point on a slab in our DFT code, with a search for lower electronic states, 3 runs (64 to 69 atoms): 13 to 216 s each on 16 vCPUs (AMD EPYC).", "r²SCAN+rVV10 single point on a slab in our DFT code, with a search for lower electronic states, 2 runs (64 to 69 atoms): 57 to 113 s each on 16 vCPUs (AMD EPYC).", "optB88-vdW single point on a slab in our DFT code, with a search for lower electronic states, 2 runs (64 to 69 atoms): 25 to 53 s each on 16 vCPUs (AMD EPYC).", "RPBE single point on a slab in our DFT code, with a search for lower electronic states, 2 runs (64 to 69 atoms): 15 to 33 s each on 16 vCPUs (AMD EPYC).", "searches for saddles and their ends with a learned potential, and not DFT (69 atoms): 24 s on one shared H100.", "rev-vdW-DF2 force constants of an adsorbate by finite differences in our DFT code (69 atoms): 299 s on 16 vCPUs (AMD EPYC)."]}